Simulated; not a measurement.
{"formula": "Al2O3", "space_group": "R-3c", "property": "a dopant's or impurity's charge states, levels and formation energy", "of": {"defect": "interstitial Ru"}, "series": ["Guests between the atoms in Al2O3 (R-3c)", "Ru between the atoms in different crystals"], "results": {"r²SCAN": {"method": {"name": "r²SCAN supercell at one k-point, searched from several starting structures in PBEsol, corrected for its size, and set against HSE06's band edges", "program": "VASP 6.6.1 for the supercells and the alignment of the band edges, and our DFT code for the host's permittivities, gap in HSE06 and competing phases, with our own scripts for the search, the relaxations and the size correction", "known_error": "As it's run here, against 10 measured levels of interstitials (all in Si or Ge), this method was 0.08 eV off on average, or 7% of the gap (18% at worst), where guessing mid-gap is 27% off. Any that it didn't find in the gap (2) count as at its edge. That passed our mark. As it's run here, against 33 measured levels of 4d and 5d metals on a site (21 in Si or Ge), this method was 0.18 eV off on average, or 14% of the gap (35% at worst), and mostly too high, where guessing mid-gap is 26% off. Any that it didn't find in the gap (5) count as at its edge. That passed our mark. The tests of the method as it's run here weren't blind: the calculation, and our rules for which values count, were refined after results on those cases had been seen, though nothing was fitted to them. Formation energies were checked only for 8 interstitial 3d metals in Si, and were 0.43 eV (16%) from measured ones on average, and mostly too low.", "formation_energies": "They are VASP's, and aren't shifted to our DFT code's, since no repeat in that code gave one. Only one of the host's elements is set by our DFT code's formation energy of the host. VASP's PAW files here are lighter, and on 247 binary compounds such files' formation energies differed from our DFT code's by 2% on average, but by up to 0.6 eV an ion in oxides."}, "values": {"stable_charges": null, "transition_levels": null, "formation_energy_with_fermi_level_at_valence_band_top_eV": null, "formation_energy_with_fermi_level_in_mid_gap_eV": null}}, "HSE06": {"method": {"name": "HSE06 supercell at one k-point, with the atoms relaxed from where r²SCAN left them after a search in PBEsol, and also from where the other hybrid did, and corrected for its size", "program": "Our DFT code, after the semilocal runs in VASP 6.6.1, with our own scripts for the search, the relaxations and the size correction", "known_error": "As it's run here, against 9 measured levels of interstitials (all in Si or Ge), this method was 0.13 eV off on average, or 12% of the gap (28% at worst), where guessing mid-gap is 26% off. Any that it didn't find in the gap (2) count as at its edge. That missed our pass mark, since it lacked over a fifth of the levels. It gave no value for 1 more. As it's run here, against 33 measured levels of 4d and 5d metals on a site (21 in Si or Ge), this method was 0.12 eV off on average, or 10% of the gap (32% at worst), and mostly too high, where guessing mid-gap is 26% off. Any that it didn't find in the gap (6) count as at its edge. That passed our mark. The tests of the method as it's run here weren't blind: the calculation, and our rules for which values count, were refined after results on those cases had been seen, though nothing was fitted to them."}, "values": {"stable_charges": null, "transition_levels": null}}, "DD-RSH-CAM": {"method": {"name": "DD-RSH-CAM supercell at one k-point, with the atoms relaxed from where r²SCAN left them after a search in PBEsol, and also from where the other hybrid did, and corrected for its size", "program": "Our DFT code, after the semilocal runs in VASP 6.6.1, with our own scripts for the search, the relaxations and the size correction", "known_error": "As it's run here, against 9 measured levels of interstitials (all in Si or Ge), this method was 0.23 eV off on average, or 20% of the gap (54% at worst), and mostly too high, where guessing mid-gap is 26% off. Any that it didn't find in the gap (2) count as at its edge. That missed our pass mark, since it lacked over a fifth of the levels. It gave no value for 1 more. As it's run here, against 31 measured levels of 4d and 5d metals on a site (21 in Si or Ge), this method was 0.17 eV off on average, or 13% of the gap (32% at worst), and mostly too high, where guessing mid-gap is 25% off. Any that it didn't find in the gap (6) count as at its edge. That passed our mark. It gave no value for 2 more. The tests of the method as it's run here weren't blind: the calculation, and our rules for which values count, were refined after results on those cases had been seen, though nothing was fitted to them."}, "values": {"stable_charges": null, "transition_levels": null}}}, "explaining_quantities": {"about": "These are for the first supercell, and the charges that came out stable, except those whose energy is only an estimate. Each functional relaxes from the last one's structure, and stops once it's predicted to gain under 8 meV more (16 in r²SCAN, after its first step), so distances may be a few hundredths of an Å off its own minimum, or still the last one's. One k-point can split bonds that should be equal, by as much as 6% for a soft centre in a narrow gap, and so a splitting of that size doesn't show a real distortion. A guest's move off its site may be false too. Orbitals are Kohn–Sham ones at the supercell's one k-point, which misses the band edges, and count from that functional's own valence-band top with no correction for the cell's charge, so they aren't transition levels. The nearest atoms needn't all be bonded.", "host_band_edges_on_r²SCAN's_structure_with_the_mean_potentials_aligned": {"r²SCAN": {"valence_band_top_eV": 0.0, "conduction_band_bottom_eV": 7.15}, "HSE06": {"valence_band_top_eV": -0.88, "conduction_band_bottom_eV": 7.23}}, "r²SCAN": {"moments_and_shares": "within VASP's atomic spheres", "by_charge": {"+4": {"is_settled": false, "nearest_atoms_Å": {"O": [1.96, 1.96, 1.96, 1.96, 1.96, 1.96], "Al": [2.34, 2.34]}, "largest_move_of_a_host_atom_Å": 0.41, "the_cell's_moment_μB": 2, "moment_on_the_guest_μB": 1.44, "highest_filled_orbital": {"eV": 0.29, "percent_on_the_guest": 53}, "lowest_empty_orbital": {"eV": 1.23, "percent_on_the_guest": 73}}, "+3": {"is_settled": false, "nearest_atoms_Å": {"O": [1.98, 1.98, 2.01, 2.01, 2.03, 2.03], "Al": [2.3, 2.3]}, "largest_move_of_a_host_atom_Å": 0.38, "the_cell's_moment_μB": 1, "highest_filled_orbital": {"eV": 1.29, "percent_on_the_guest": 75}, "lowest_empty_orbital": {"eV": 1.88, "percent_on_the_guest": 79}}, "+2": {"is_settled": false, "nearest_atoms_Å": {"O": [2.05, 2.05, 2.06, 2.06, 2.06, 2.06], "Al": [2.26, 2.27]}, "largest_move_of_a_host_atom_Å": 0.34, "the_cell's_moment_μB": 0, "highest_filled_orbital": {"eV": 2.0, "percent_on_the_guest": 81}, "lowest_empty_orbital": {"eV": 5.58, "percent_on_the_guest": 73}}, "+1": {"is_settled": false, "nearest_atoms_Å": {"O": [2.09, 2.09, 2.09, 2.09, 2.24, 2.24], "Al": [2.22, 2.23]}, "largest_move_of_a_host_atom_Å": 0.31, "the_cell's_moment_μB": 1, "highest_filled_orbital": {"eV": 4.73, "percent_on_the_guest": 74}, "lowest_empty_orbital": {"eV": 5.97, "percent_on_the_guest": 75}}, "0": {"is_settled": false, "nearest_atoms_Å": {"O": [2.19, 2.19, 2.22, 2.23, 2.26, 2.26], "Al": [2.19, 2.19, 2.7]}, "largest_move_of_a_host_atom_Å": 0.3, "the_cell's_moment_μB": 2, "moment_on_the_guest_μB": 1.63, "highest_filled_orbital": {"eV": 5.28, "percent_on_the_guest": 77}, "lowest_empty_orbital": {"eV": 7.57, "percent_on_the_guest": 19}}, "-2": {"is_settled": false, "nearest_atoms_Å": {"O": [2.04, 2.13, 2.37], "Al": [2.17, 2.17, 2.23, 2.53]}, "largest_move_of_a_host_atom_Å": 1.23, "the_cell's_moment_μB": 0, "highest_filled_orbital": {"eV": 4.65, "percent_on_the_guest": 70}, "lowest_empty_orbital": {"eV": 7.8, "percent_on_the_guest": 34}}, "-4": {"is_settled": false, "nearest_atoms_Å": {"O": [2.2, 2.27, 2.5, 2.65], "Al": [2.2, 2.22, 2.32, 2.34, 2.45, 2.53]}, "largest_move_of_a_host_atom_Å": 1.33, "the_cell's_moment_μB": 0, "highest_filled_orbital": {"eV": 4.53, "percent_on_the_guest": 63}, "lowest_empty_orbital": {"eV": 7.86, "percent_on_the_guest": 30}}}}, "HSE06": {"moments_and_shares": "Hirshfeld's and Voronoi's, in our DFT code", "by_charge": {"+4": {"is_settled": false, "nearest_atoms_Å": {"O": [1.94, 1.94, 1.94, 1.94, 1.94, 1.94], "Al": [2.34, 2.35]}, "largest_move_of_a_host_atom_Å": 0.42, "the_cell's_moment_μB": 2, "moment_on_the_guest_μB": 1.4, "highest_filled_orbital": {"eV": 0.2, "percent_on_the_guest": 40}, "lowest_empty_orbital": {"eV": 2.53, "percent_on_the_guest": 64}}, "+3": {"is_settled": false, "nearest_atoms_Å": {"O": [1.98, 1.98, 1.98, 1.98, 2.0, 2.0], "Al": [2.31, 2.31]}, "largest_move_of_a_host_atom_Å": 0.39, "the_cell's_moment_μB": 1, "moment_on_the_guest_μB": 0.75, "highest_filled_orbital": {"eV": 1.11, "percent_on_the_guest": 61}, "lowest_empty_orbital": {"eV": 3.4, "percent_on_the_guest": 68}}, "+2": {"is_settled": false, "nearest_atoms_Å": {"O": [2.04, 2.04, 2.04, 2.04, 2.04, 2.04], "Al": [2.27, 2.27]}, "largest_move_of_a_host_atom_Å": 0.34, "the_cell's_moment_μB": 0, "highest_filled_orbital": {"eV": 1.94, "percent_on_the_guest": 67}, "lowest_empty_orbital": {"eV": 7.31, "percent_on_the_guest": 62}}, "+1": {"is_settled": false, "nearest_atoms_Å": {"O": [2.07, 2.07, 2.07, 2.08, 2.23, 2.23], "Al": [2.23, 2.23]}, "largest_move_of_a_host_atom_Å": 0.31, "the_cell's_moment_μB": 1, "moment_on_the_guest_μB": 0.74, "highest_filled_orbital": {"eV": 4.66, "percent_on_the_guest": 63}, "lowest_empty_orbital": {"eV": 7.73, "percent_on_the_guest": 65}}, "0": {"is_settled": false, "nearest_atoms_Å": {"O": [2.18, 2.18, 2.21, 2.21, 2.24, 2.24], "Al": [2.2, 2.2, 2.72]}, "largest_move_of_a_host_atom_Å": 0.27, "the_cell's_moment_μB": 2, "moment_on_the_guest_μB": 1.53, "highest_filled_orbital": {"eV": 5.25, "percent_on_the_guest": 66}, "lowest_empty_orbital": {"eV": 8.68, "percent_on_the_guest": 8}}, "-2": {"is_settled": false, "nearest_atoms_Å": {"O": [2.02, 2.11, 2.35], "Al": [2.16, 2.18, 2.23, 2.51]}, "largest_move_of_a_host_atom_Å": 1.22, "the_cell's_moment_μB": 0, "highest_filled_orbital": {"eV": 4.83, "percent_on_the_guest": 49}, "lowest_empty_orbital": {"eV": 8.9, "percent_on_the_guest": 12}}, "-4": {"is_settled": false, "nearest_atoms_Å": {"O": [2.17, 2.25, 2.47, 2.65], "Al": [2.18, 2.22, 2.33, 2.35, 2.45, 2.5]}, "largest_move_of_a_host_atom_Å": 1.34, "the_cell's_moment_μB": 0, "highest_filled_orbital": {"eV": 4.78, "percent_on_the_guest": 42}, "lowest_empty_orbital": {"eV": 8.93, "percent_on_the_guest": 14}}}}, "DD-RSH-CAM": {"moments_and_shares": "Hirshfeld's and Voronoi's, in our DFT code", "by_charge": {"+5": {"is_settled": false, "nearest_atoms_Å": {"O": [1.88, 1.88, 1.88, 1.89, 1.88, 1.89]}, "the_cell's_moment_μB": 3, "moment_on_the_guest_μB": 2.04, "highest_filled_orbital": {"eV": -0.38, "percent_on_the_guest": 0}, "lowest_empty_orbital": {"eV": 3.76, "percent_on_the_guest": 56}}, "+4": {"is_settled": false, "nearest_atoms_Å": {"O": [1.93, 1.93, 1.93, 1.93, 1.93, 1.93], "Al": [2.35, 2.35]}, "largest_move_of_a_host_atom_Å": 0.42, "the_cell's_moment_μB": 2, "moment_on_the_guest_μB": 1.52, "highest_filled_orbital": {"eV": 0.16, "percent_on_the_guest": 37}, "lowest_empty_orbital": {"eV": 4.91, "percent_on_the_guest": 66}}, "+3": {"is_settled": false, "nearest_atoms_Å": {"O": [1.97, 1.97, 1.97, 1.98, 2.0, 2.0], "Al": [2.31, 2.31]}, "largest_move_of_a_host_atom_Å": 0.39, "the_cell's_moment_μB": 1, "moment_on_the_guest_μB": 0.8, "highest_filled_orbital": {"eV": 1.0, "percent_on_the_guest": 58}, "lowest_empty_orbital": {"eV": 5.9, "percent_on_the_guest": 69}}, "+2": {"is_settled": false, "nearest_atoms_Å": {"O": [2.03, 2.03, 2.03, 2.03, 2.03, 2.03], "Al": [2.27, 2.27]}, "largest_move_of_a_host_atom_Å": 0.35, "the_cell's_moment_μB": 0, "highest_filled_orbital": {"eV": 1.87, "percent_on_the_guest": 66}, "lowest_empty_orbital": {"eV": 9.96, "percent_on_the_guest": 62}}, "+1": {"is_settled": false, "nearest_atoms_Å": {"O": [2.07, 2.07, 2.07, 2.07, 2.22, 2.22], "Al": [2.23, 2.23]}, "largest_move_of_a_host_atom_Å": 0.31, "the_cell's_moment_μB": 1, "moment_on_the_guest_μB": 0.76, "highest_filled_orbital": {"eV": 4.66, "percent_on_the_guest": 62}, "lowest_empty_orbital": {"eV": 10.37, "percent_on_the_guest": 64}}, "0": {"is_settled": false, "nearest_atoms_Å": {"O": [2.19, 2.19, 2.21, 2.21, 2.23, 2.23], "Al": [2.19, 2.2]}, "largest_move_of_a_host_atom_Å": 0.27, "the_cell's_moment_μB": 2, "moment_on_the_guest_μB": 1.58, "highest_filled_orbital": {"eV": 5.23, "percent_on_the_guest": 66}, "lowest_empty_orbital": {"eV": 10.69, "percent_on_the_guest": 6}}, "-2": {"is_settled": false, "nearest_atoms_Å": {"O": [2.01, 2.1, 2.33], "Al": [2.17, 2.18, 2.25, 2.48]}, "largest_move_of_a_host_atom_Å": 1.23, "the_cell's_moment_μB": 0, "highest_filled_orbital": {"eV": 5.19, "percent_on_the_guest": 46}, "lowest_empty_orbital": {"eV": 10.87, "percent_on_the_guest": 9}}, "-4": {"is_settled": false, "nearest_atoms_Å": {"O": [2.15, 2.21, 2.49], "Al": [2.21, 2.22, 2.33, 2.36, 2.42, 2.47]}, "largest_move_of_a_host_atom_Å": 1.39, "the_cell's_moment_μB": 0, "highest_filled_orbital": {"eV": 5.04, "percent_on_the_guest": 41}, "lowest_empty_orbital": {"eV": 10.87, "percent_on_the_guest": 13}}}}}, "structure": {"host": {"relaxed_in": "r²SCAN", "relaxed_by": "our DFT code", "cell": {"a": 4.759, "c": 12.996}, "sites": [["Al", "12c", 0, 0, 0.1481], ["O", "18e", 0.3064, 0, 0.25]], "starting_structure": "a measured one from the Crystallography Open Database"}, "defect_in_r²SCAN": {"supercell_vectors_Å": [[-4.759, -8.244, 0.0], [-9.519, 0.0, 0.0], [-4.759, -2.748, -8.664]], "the_16_nearest_atoms_from_the_guest_by_charge_Å": {"+4, not settled": [["O", 0.82, 1.39, 1.11], ["O", 0.79, -1.41, 1.11], ["O", -0.79, 1.41, -1.11], ["O", -0.83, -1.39, -1.11], ["O", 1.62, -0.02, -1.11], ["O", -1.62, 0.02, 1.11], ["Al", 0.0, 0.0, 2.34], ["Al", 0.0, 0.0, -2.34], ["Al", 2.49, 1.46, -0.26], ["Al", -0.02, 2.89, 0.26], ["Al", 2.51, -1.43, 0.26], ["Al", -2.49, -1.46, 0.26], ["Al", 0.02, -2.89, -0.26], ["Al", -2.51, 1.43, -0.26], ["O", 3.07, 0.13, 1.06], ["O", -1.65, 2.59, 1.06]], "+3, not settled": [["O", 0.86, 1.4, 1.11], ["O", -0.87, -1.4, -1.11], ["O", 0.81, -1.46, 1.12], ["O", -0.81, 1.46, -1.12], ["O", 1.69, -0.05, -1.13], ["O", -1.69, 0.05, 1.13], ["Al", -0.02, -0.01, 2.3], ["Al", 0.01, 0.01, -2.3], ["Al", 2.47, 1.44, -0.26], ["Al", -0.02, 2.86, 0.25], ["Al", -2.47, -1.44, 0.26], ["Al", 0.01, -2.86, -0.25], ["Al", 2.49, -1.42, 0.24], ["Al", -2.5, 1.42, -0.24], ["O", 3.08, 0.13, 1.07], ["O", 1.43, 2.73, -1.07]], "+2, not settled": [["O", -1.71, 0.06, 1.14], ["O", -0.81, 1.52, -1.12], ["O", 0.8, -1.52, 1.13], ["O", -0.91, -1.46, -1.12], ["O", 0.92, 1.46, 1.13], ["O", 1.72, -0.06, -1.13], ["Al", 0.0, 0.0, -2.26], ["Al", 0.0, -0.01, 2.27], ["Al", -0.01, 2.84, 0.25], ["Al", -2.45, -1.43, 0.25], ["Al", 2.45, 1.43, -0.25], ["Al", -2.46, 1.41, -0.25], ["Al", 2.47, -1.41, 0.25], ["Al", 0.01, -2.84, -0.25], ["O", -3.09, -0.12, -1.07], ["O", 1.65, -2.61, -1.07]], "+1, not settled": [["O", -0.94, -1.49, -1.13], ["O", 0.94, 1.48, 1.14], ["O", -0.82, 1.56, -1.12], ["O", 0.82, -1.56, 1.13], ["Al", 0.06, 0.0, -2.22], ["Al", -0.06, 0.0, 2.23], ["O", 1.87, -0.07, -1.23], ["O", -1.86, 0.07, 1.24], ["Al", -2.44, -1.41, 0.28], ["Al", 2.44, 1.41, -0.27], ["Al", -2.45, 1.4, -0.21], ["Al", -0.01, 2.82, 0.25], ["Al", 2.45, -1.4, 0.22], ["Al", 0.02, -2.82, -0.24], ["O", -3.08, -0.12, -1.07], ["O", 3.09, 0.12, 1.07]], "0, not settled": [["O", 0.9, 1.55, 1.26], ["O", 1.81, -0.13, -1.23], ["Al", -0.1, -0.06, 2.19], ["Al", -0.11, -0.05, -2.19], ["O", -0.97, 1.57, -1.23], ["O", 0.77, -1.72, 1.19], ["O", -1.92, 0.02, 1.18], ["O", -1.09, -1.6, -1.17], ["Al", 2.33, 1.34, -0.24], ["Al", -0.09, 2.74, 0.25], ["Al", 2.34, -1.45, 0.23], ["Al", -2.51, 1.33, -0.25], ["Al", -0.08, -2.85, -0.24], ["Al", -2.5, -1.46, 0.24], ["O", 1.35, 2.68, -1.08], ["O", 3.0, 0.07, 1.08]], "-2, not settled": [["O", 0.97, 0.76, -1.63], ["O", -0.41, -1.42, 1.54], ["Al", 1.63, -1.25, 0.69], ["Al", -1.18, 0.1, -1.82], ["Al", 1.5, 1.64, -0.13], ["O", -0.25, 1.63, 1.71], ["Al", 1.21, -1.2, -1.87], ["O", -1.84, 1.65, -0.78], ["Al", -1.09, 0.11, 2.36], ["O", -2.09, -1.37, -0.79], ["O", 2.22, 0.17, 1.62], ["Al", -0.97, -2.61, 0.08], ["O", 0.63, -2.72, -0.74], ["Al", -1.03, 2.84, 0.62], ["O", -2.72, 0.21, 1.45], ["O", 0.39, 2.99, -0.71]], "-4, not settled": [["O", 0.05, 1.47, 1.64], ["Al", 1.85, 0.76, -0.92], ["Al", -0.56, -0.92, 1.94], ["O", -1.45, 0.95, -1.46], ["Al", -0.43, -0.67, -2.18], ["Al", -0.49, 2.28, 0.11], ["Al", 1.68, -1.77, 0.21], ["O", -2.25, -0.59, 0.89], ["Al", 1.69, 0.57, 1.8], ["O", 0.14, -2.43, 1.04], ["O", 0.93, 2.27, -1.41], ["O", 1.58, -0.2, -2.4], ["O", -1.54, -2.17, -1.3], ["Al", -2.93, 0.76, -0.46], ["O", 2.81, -0.67, 1.04], ["O", -2.24, 2.02, 0.86]]}}}, "notes": {"on all the methods": ["Charges from +6 to −4 were calculated, in a supercell of 80 atoms whose images lie 9.5 Å apart. There, at one mean-value k-point, away from Γ, VASP relaxed 32 defect structures with PBEsol, and then, with r²SCAN, the best at each charge that the defect held. A relaxation stops, often at its first step in the second functional, once it is predicted to gain under 4 meV more in the first or 8 meV in the second (16 after its first step), and that gain is counted. One that runs out of steps may have up to 50 meV left. The size correction (after Kumagai and Oba) uses a static permittivity of 9.4 to 11.4 by axis.", "Only its likeliest places were calculated, so a lower one may have been missed.", "A guest that takes a host atom's site, and leaves that atom between the others, can count as this defect too, but the search often misses such forms. The values aren't compared with those of the two as separate defects, which may cost less.", "Only the nearest neighbours are listed, so longer bonds may be left out.", "Every value leaves out spin–orbit coupling, which in r²SCAN hardly changes the host's gap.", "The host was relaxed with its symmetry kept. On a coarser k-mesh that both codes took, VASP's gap with the supercell's PAW files differs from our DFT code's in HSE06 by −0.025 eV (−0.3%), and in DD-RSH-CAM by −0.117 eV (−1.2%). The conduction-band bottom is set by our DFT code's gap, so depths below it from VASP's cells would change by as much against VASP's own.", "DD-RSH-CAM's share of exact exchange comes from the electronic permittivity in r²SCAN, and wasn't made self-consistent. Fitted to the screening in the random-phase approximation on r²SCAN's bands, its inverse range is 1.56 Å⁻¹.", "The search can miss a lower structure. In the quickest 59 settled defects of a random sample, twelve further random starting structures at each charge that they held lowered the least energy at some Fermi level by over 0.1 eV in 8, in r²SCAN's first supercell, and by up to 1.3 eV (26% of that gap). This record's search had no such random structures.", "To scale any error here, 0.1 eV is 1.2% of this crystal's gap in HSE06. The tests and other runs of ours that the methods' notes cite mostly used earlier builds of the programs."], "on r²SCAN": ["The band edges are HSE06's, by our DFT code, 8.1 eV apart, with the top placed by VASP. Aligned by the mean electrostatic potential, HSE06's valence-band top lies 0.88 eV below r²SCAN's, and its conduction-band bottom 0.07 eV above r²SCAN's, whose gap is 7.15 eV with the supercell's settings. Unless it is said below, a deep level stays put while those edges move, so its depth changes by that edge's shift.", "The defect's levels aren't settled, since at a charge of +4 a run didn't finish or didn't settle.", "The study goes on without counting those runs of the defect, so none of the numbers below is settled. As the Fermi level rises through the gap, the defect's charge goes from +4 to +3, then +2, then +1, then 0, then −2, then −4. (+4/+3) lies 0.79 eV above the valence-band top and 7.32 eV below the conduction-band bottom. (+3/+2) lies 1.83 eV above the valence-band top and 6.28 eV below the conduction-band bottom. (+2/+1) lies 5.49 eV above the valence-band top and 2.62 eV below the conduction-band bottom. (+1/0) lies 6.36 eV above the valence-band top and 1.75 eV below the conduction-band bottom. (0/−2) lies 6.72 eV above the valence-band top and 1.39 eV below the conduction-band bottom. It takes more than one electron at once (negative U), and there the charge −3 lies 0.64 eV higher.", "At a charge of +2, it has 6 O at 2.06 Å and 2 Al at 2.26 Å. At a charge of +1, with one unpaired electron and 79% of the atoms' spin on one Ru, it has 6 O at 2.09 to 2.24 Å and 2 Al at 2.23 Å. At a charge of +3, with one unpaired electron and 81% of the atoms' spin on one Ru, it has 6 O at 1.98 to 2.03 Å and 2 Al at 2.30 Å. At a charge of +4, with two unpaired electrons and 75% of the atoms' spin on one Ru, it has 6 O at 1.96 Å and 2 Al at 2.34 Å. At a charge of 0, with two unpaired electrons and 80% of the atoms' spin on one Ru, it has 2 Al at 2.19 Å and 6 O at 2.19 to 2.26 Å.", "Where the energy is below zero, the defect would form until it had moved the Fermi level.", "At a charge of +1 the defect can capture a hole from the valence-band top, which frees 5.49 eV. Its luminescence isn't settled, since its levels aren't, so these numbers are only for information. The atoms then move, by 1.4 amu^½ Å in mass-weighted distance, and give 1.66 eV to phonons, so the emission peaks at 3.82 eV. Of that relaxation, 0.48 eV is the correction for the cell's size, mostly for the ions' polarisation beyond it. The motion and its forces are only those within the cell. By the forces that set off that motion, the phonons' mean energy is 79 meV, and so the Huang–Rhys factor is 21. That makes the band 0.86 eV wide at half its height in the cold, and 0.90 eV at 300 K. The two states' parabolas cross 2.2 eV up, which is the classical barrier to capture without light. Any error in HSE06's gap passes into these energies.", "At a charge of +4 at least one starting structure didn't settle, or moved atoms too far out for this cell, and is left out. Where Ru has a partly filled d or f shell, its levels are less sure, since r²SCAN misplaces such a shell. The spin isn't settled, since with no unpaired electrons the charge of 0 lies only about 0.12 eV higher than with two. That near the conduction-band bottom, and at so high a charge, (−2/−4) may not lie in the gap at all, given the error of the correction for the cell's size.", "The chemical potentials rest on energies at 0 K in r²SCAN, by our DFT code, of the elements, the host and any competing phases, each relaxed within its symmetry and searched for lower magnetic states in small cells. Those phases were picked from lists of known and predicted crystals by earlier calculations and learned potentials' estimates, so one may have been missed. Unmeasured cells that seem to be only the host with a little of the guest weren't counted."], "on HSE06": ["The defect's levels aren't settled, since at a charge of +4 a run didn't finish or didn't settle. The study goes on without counting those runs of the defect, so none of the numbers below is settled.", "Our DFT code then relaxed the perfect cell and 15 of the defect's structures in HSE06, on the same lattice. The perfect cell's atoms hardly moved. The valence-band top and the gap of 8.12 eV are HSE06's by our DFT code for the crystal's own cell, whose atoms were relaxed likewise, but on a k-mesh and with its symmetry kept. That widened the gap by 0.01 eV.", "At each structure's end our DFT code searched for a lower electronic state, with the net spin free. The atoms were held in that search, so it can miss a state that is lower only once they have moved. For the states that count it found none more than 0.03 eV lower.", "At a charge of +6 the defect was also relaxed from the structure and spin that it has in DD-RSH-CAM, which gave the state that counts, whose gain on relaxing is from there. At a charge of −1 the defect was also relaxed from the structure and spin that it has in DD-RSH-CAM, which gave no clearly lower state that it holds tightly.", "As the Fermi level rises through the gap, the defect's charge goes from +4 to +3, then +2, then +1, then 0, then −2, then −4. (+4/+3) lies 0.49 eV above the valence-band top and 7.63 eV below the conduction-band bottom. (+3/+2) lies 1.68 eV above the valence-band top and 6.44 eV below the conduction-band bottom. (+2/+1) lies 5.39 eV above the valence-band top and 2.73 eV below the conduction-band bottom. (+1/0) lies 6.28 eV above the valence-band top and 1.84 eV below the conduction-band bottom. (0/−2) lies 6.67 eV above the valence-band top and 1.45 eV below the conduction-band bottom. It takes more than one electron at once (negative U), and there the charge −3 lies 0.64 eV higher.", "At a charge of +2, it has 6 O at 2.04 Å and 2 Al at 2.27 Å. At a charge of +3, with one unpaired electron and 76% of the atoms' spin on one Ru, it has 6 O at 1.98 to 2.00 Å and 2 Al at 2.31 Å. At a charge of +1, with one unpaired electron and 74% of the atoms' spin on one Ru, it has 6 O at 2.07 to 2.23 Å and 2 Al at 2.23 Å. At a charge of +4, with two unpaired electrons and 70% of the atoms' spin on one Ru, it has 6 O at 1.94 Å and 2 Al at 2.34 Å. At a charge of 0, with two unpaired electrons and 76% of the atoms' spin on one Ru, it has 6 O at 2.18 to 2.24 Å and 2 Al at 2.20 Å.", "The defect's own relaxation in HSE06 gained 0.07 eV at +6, 0.05 eV at +5, 0.04 eV at +4, 0.05 eV at +3, 0.03 eV at +2, 0.02 eV at +1, 0.02 eV at 0, 0.02 eV at −1, 0.03 eV at −2, 0.05 eV at −3 and 0.03 eV at −4.", "At a charge of +1 the defect can capture a hole from the valence-band top, which frees 5.39 eV. Its luminescence isn't settled, since its levels aren't, so these numbers are only for information. The atoms then move, by 1.5 amu^½ Å in mass-weighted distance, and give 1.70 eV to phonons, so the emission peaks at 3.69 eV. Of that relaxation, 0.49 eV is the correction for the cell's size, mostly for the ions' polarisation beyond it. The motion and its forces are only those within the cell. By the forces that set off that motion, the phonons' mean energy is 81 meV, and so the Huang–Rhys factor is 21. That makes the band 0.87 eV wide at half its height in the cold, and 0.91 eV at 300 K. The two states' parabolas cross 2.0 eV up, which is the classical barrier to capture without light. Any error in HSE06's gap passes into these energies.", "At a charge of +4 at least one starting structure didn't settle, or moved atoms too far out for this cell, and is left out. Where Ru has a partly filled d or f shell, its levels are less sure, since its starting structures and spins come from semilocal functionals, and a hybrid too can misplace such a shell."], "on DD-RSH-CAM": ["The defect's levels aren't settled, since at a charge of +4 a run didn't finish or didn't settle. The study goes on without counting those runs of the defect, so none of the numbers below is settled.", "Our DFT code then relaxed the perfect cell and 14 of the defect's structures in DD-RSH-CAM, on the same lattice. The perfect cell's atoms hardly moved. The valence-band top and the gap of 9.99 eV are DD-RSH-CAM's by our DFT code for the crystal's own cell, whose atoms were relaxed likewise, but on a k-mesh and with its symmetry kept. That widened the gap by 0.01 eV. DD-RSH-CAM's share of exact exchange falls from 100% at short range to 32% at long range, which is the inverse of the crystal's electronic permittivity, and is half way between at 0.3 Å.", "At each structure's end our DFT code searched for a lower electronic state, with the net spin free. The atoms were held in that search, so it can miss a state that is lower only once they have moved. For the states that count it found none more than 0.03 eV lower.", "At a charge of −1 the defect was also relaxed from the structure and spin that it has in HSE06, which gave no clearly lower state that it holds tightly.", "As the Fermi level rises through the gap, the defect's charge goes from +5 to +4, then +3, then +2, then +1, then 0, then −2, then −4. (+5/+4) lies 0.17 eV above the valence-band top and 9.82 eV below the conduction-band bottom. (+4/+3) lies 1.60 eV above the valence-band top and 8.39 eV below the conduction-band bottom. (+3/+2) lies 2.95 eV above the valence-band top and 7.04 eV below the conduction-band bottom. (+2/+1) lies 6.71 eV above the valence-band top and 3.28 eV below the conduction-band bottom. (+1/0) lies 7.58 eV above the valence-band top and 2.41 eV below the conduction-band bottom. (0/−2) lies 8.18 eV above the valence-band top and 1.81 eV below the conduction-band bottom. It takes more than one electron at once (negative U), and there the charge −3 lies 0.65 eV higher.", "That puts (+4/+3) 7.32 eV, (+3/+2) 6.28 eV, (+2/+1) 2.62 eV, (+1/0) 1.75 eV, (0/−2) 1.39 eV and (−2/−4) 0.15 eV below HSE06's conduction-band bottom.", "At a charge of +2, it has 6 O at 2.03 Å and 2 Al at 2.27 Å. At a charge of +3, with one unpaired electron and 80% of the atoms' spin on one Ru, it has 6 O at 1.97 to 2.00 Å and 2 Al at 2.31 Å. At a charge of +1, with one unpaired electron and 76% of the atoms' spin on one Ru, it has 6 O at 2.07 to 2.22 Å and 2 Al at 2.23 Å. At a charge of +4, with two unpaired electrons and 76% of the atoms' spin on one Ru, it has 6 O at 1.93 Å and 2 Al at 2.35 Å. At a charge of 0, with two unpaired electrons and 78% of the atoms' spin on one Ru, it has 2 Al at 2.19 Å and 6 O at 2.19 to 2.23 Å.", "The defect's own relaxation in DD-RSH-CAM gained 1.48 eV at +6, 0.20 eV at +5, 0.13 eV at +4, 0.11 eV at +3, 0.07 eV at +2, 0.04 eV at +1, 0.05 eV at 0, 0.14 eV at −1, 0.14 eV at −2, 0.20 eV at −3 and 0.17 eV at −4.", "At a charge of +1 the defect can capture a hole from the valence-band top, which frees 6.71 eV. Its luminescence isn't settled, since its levels aren't, so these numbers are only for information. The atoms then move, by 1.5 amu^½ Å in mass-weighted distance, and give 1.80 eV to phonons, so the emission peaks at 4.91 eV. Of that relaxation, 0.51 eV is the correction for the cell's size, mostly for the ions' polarisation beyond it. The motion and its forces are only those within the cell. By the forces that set off that motion, the phonons' mean energy is 83 meV, and so the Huang–Rhys factor is 22. That makes the band 0.91 eV wide at half its height in the cold, and 0.95 eV at 300 K. The two states' parabolas cross 3.3 eV up, which is the classical barrier to capture without light. Any error in DD-RSH-CAM's gap passes into these energies.", "At a charge of +4 at least one starting structure didn't settle, or moved atoms too far out for this cell, and is left out. Where Ru has a partly filled d or f shell, its levels are less sure, since its starting structures and spins come from semilocal functionals, and a hybrid too can misplace such a shell. That near the valence-band top, and at so high a charge, (+5/+4) may not lie in the gap at all, given the error of the correction for the cell's size. At a charge of +5 the correction for the cell's size is 5.3 eV. It takes the charge as a point, and hasn't been tested here at so high a charge, so what rests on that state is less sure than usual."]}, "run_times": ["HSE06 single point, with a search for lower states, in our DFT code (80 atoms): 145 s on 8 vCPUs (AMD EPYC).", "HSE06 relaxation, with a search for lower states, in our DFT code, 11 runs (80 to 81 atoms): 60 to 1,893 s each on 8 vCPUs (AMD EPYC, Intel Xeon).", "HSE06 band edges of the host in our DFT code (10 atoms): 10 s on 16 vCPUs (AMD EPYC).", "HSE06 relaxation of the host's own cell in our DFT code (10 atoms): 27 s on 8 vCPUs (Intel Xeon).", "HSE06 band edges of the host in our DFT code (10 atoms): 23 s on 8 vCPUs (AMD EPYC).", "HSE06 relaxation, with a search for lower states, in our DFT code, 5 runs (81 atoms): 18 to 32 s each on one H200.", "DD-RSH-CAM single point, with a search for lower states, in our DFT code (80 atoms): 190 s on 8 vCPUs (AMD EPYC).", "DD-RSH-CAM relaxation, with a search for lower states, in our DFT code, 7 runs (80 to 81 atoms): 142 to 2,599 s each on 8 vCPUs (AMD EPYC, Intel Xeon).", "DD-RSH-CAM band edges of the host in our DFT code (10 atoms): 16 s on 16 vCPUs (AMD EPYC).", "DD-RSH-CAM relaxation of the host's own cell in our DFT code (10 atoms): 128 s on 8 vCPUs (Intel Xeon).", "DD-RSH-CAM band edges of the host in our DFT code (10 atoms): 110 s on 8 vCPUs (Intel Xeon).", "DD-RSH-CAM relaxation, with a search for lower states, in our DFT code, 9 runs (80 to 81 atoms): 23 to 66 s each on one H200.", "HSE06 single point, with a search for lower states, in our DFT code (81 atoms): 10 s on one H200.", "DD-RSH-CAM single point, with a search for lower states, in our DFT code (81 atoms): 22 s on one H200."]}